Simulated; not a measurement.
{"formula": "WNi14Zn", "space_group": "P4/mmm", "property": "magnetic ground state among collinear orders", "method": {"name": "r²SCAN", "program": "dft", "known_error": "On metals of V to Ni other than oxides and halides in our tests, it told rightly whether a magnet has a net moment or is an antiferromagnet in 82 of 96, made strong magnets' net moments 14% too large on average, and gave moments to 13 of 22 that have no magnetic order. Its competing phases and elements may have used any of our builds. Put on one zero, their energies agreed within 0.13 meV per atom in nine of ten, but about one magnetic run in fifty ended in another state."}, "notes": ["The moments are spins alone, and a site's is that within a sphere whose radius is about 0.4 of its atom's shortest bond.", "A label such as Ni1 counts that element's sites, in the structure's order.", "The values with spin–orbit coupling rest on a further run, with no atom moved and the spins started along c. All the others leave it out.", "Moments that are too large can reverse the polarisation's sign, as they do in iron.", "In our tests r²SCAN made most magnetic metals' net moments too large, a few by over half. A weak moment can be several times too large, and even a large one may not be real."], "caution": "Some of these results are doubtful; see the notes after them.", "structure": {"cell": {"a": 4.989, "c": 7.021}, "sites": [["W", "1a", 0, 0, 0], ["Ni", "1b", 0, 0, 0.5], ["Ni", "1d", 0.5, 0.5, 0.5], ["Ni", "2e", 0, 0.5, 0.5], ["Ni", "2f", 0, 0.5, 0], ["Ni", "8r", 0.2498, 0.2498, 0.2551], ["Zn", "1c", 0.5, 0.5, 0]], "relaxed_in": "r²SCAN", "starting_structure": "a calculated one from the Alexandria database"}, "values": {"magnetic_order": "ferromagnetic", "kind_of_order_is_decided_in_this_method": true, "net_moment_μB_per_formula_unit": 6.59, "magnetisation_T": 0.44, "site_moments_μB": {"W": -0.09, "Ni1": 1.02, "Ni2": 0.78, "Ni3": 0.73, "Ni4": 0.17, "Ni5": 0.48}, "spin_polarisation_at_fermi_level_percent": -74, "with_spin_orbit": {"sizes_of_spin_moments_μB": {"Ni": {"from": 0.19, "to": 1.02}}, "net_spin_moment_μB_per_formula_unit": 6.64}, "without_it_on_the_same_k_points": {"sizes_of_spin_moments_μB": {"Ni": {"from": 0.18, "to": 1.03}}, "net_spin_moment_μB_per_formula_unit": 6.66}, "list_of_orders": [{"order": "parallel spins", "energy_meV_per_magnetic_atom": 0}, {"order": "spins opposed in none of the Ni1–Ni5 pairs at 2.46 Å, none of the Ni1–Ni3 pairs at 2.49 Å and all of the Ni5–Ni5 pairs at 3.58 Å", "energy_meV_per_magnetic_atom": 13.4}, {"order": "parallel spins (0.2 to 1.0 μB on only 1/6 of the Ni)", "energy_meV_per_magnetic_atom": 128}]}, "ground_state": {"method": "r²SCAN", "program": "dft", "energy_above_hull_meV_per_atom": 41}, "notes_on_the_results": {"notes": ["By their coarse meshes of k-points, the list's energies can be several meV off.", "The polarisation is averaged over about 0.1 eV, and is negative since it favours the minority spin.", "This is the lowest state found from 64 collinear starts. The list's distances and energies, per magnetic atom, are from rougher runs with fewer k-points, on the structure relaxed from parallel spins. With the two compared states relaxed and with the full k-points, the best other state lies 12.9 meV per magnetic atom higher. The list leaves out further states, from +128 up. The atoms that count as magnetic here are 2/7 of the Ni."]}}